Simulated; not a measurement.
{"formula": "SrCaO2", "space_group": "R-3m", "property": "surface energy and band edges", "of": {"face": "(1 0 -1 7)", "termination": "half a plane of Ca, with O at 0.41 Å beneath it as cut"}, "method": {"name": "r²SCAN on a slab, with HSE06 for the band edges that are marked so", "program": "dft", "known_error": "In our tests on ten faces, ionisation energies were on average 0.4 eV off in HSE06 and 0.8 in r²SCAN, and up to 1.1 and 1.7 too low (MgO), and seven faces' affinities 0.3 and 0.4 eV off on average, and up to 0.9 and 1.2; the surface energy is untested."}, "notes": ["The band edges are the crystal's own, and leave out the face's states in the gap.", "The cut leaves half of one plane on each side, and a face that ends in a whole plane can have very different values.", "The cut breaks 15.5 Ca–O (2.44 Å) and 6.2 Sr–O (2.54 Å) bonds per nm², for the two new faces together.", "The slab is bare and stoichiometric. A learned potential (PET-OMat) chose its cut and starting positions, from which r²SCAN relaxed it, with its middle held. A reconstruction may have been missed.", "The remaining notes are on the crystal's structure and ground state.", "The gap in r²SCAN is typically 20 to 30% too narrow, by our tests."], "caution": "Some of these results are doubtful; see the notes after them.", "values": {"surface_energy_J_per_m2": 1.06, "ionisation_energy_eV": 3.65, "electron_affinity_eV": -0.25, "ionisation_energy_hse06_eV": 4.25, "electron_affinity_hse06_eV": -0.68, "gap_at_face_eV": 2.69, "filled_surface_states_above_valence_top_eV": 0.15, "empty_surface_states_below_conduction_bottom_eV": 1.06, "tensile_surface_stress_averaged_over_directions_N_per_m": 0.5, "outer_atoms_move_out_from_slab_middle_A": {"Ca": -0.09}}, "structure": {"cell": {"a": 3.517, "c": 17.289}, "sites": [["Sr", "3a", 0, 0, 0], ["Ca", "3b", 0, 0, 0.5], ["O", "6c", 0, 0, 0.2452]], "relaxed_in": "r²SCAN", "starting_structure": "a calculated one from the Alexandria database", "slab": {"atoms": 80, "thickness_A": 19.2, "surface_cell": {"a": 7.03, "b": 9.32, "gamma": 100.9}}}, "ground_state": {"method": "r²SCAN", "program": "dft", "energy_above_hull_meV_per_atom": 28, "magnetic_order": "none"}, "notes_on_the_results": {"notes": ["The lowest of the face's empty states lies only 0.82 eV under the vacuum level, and so may reach well outside the face.", "Another cut of this face gives 1.04 J/m².", "The remaining notes are on the crystal's structure and ground state.", "Learned potentials relaxed some other structures of this formula and put them higher, and DFT didn't calculate them, so one may still be lower."]}, "run_times": {"this_property": ["The learned potential PET-OMat, first guess at the structure, which DFT may not use (4 atoms): 9 s on 4 vCPUs (AMD EPYC).", "The learned potential PET-OMat, screening and relaxations of candidate slabs, 3 runs (at most 128 atoms): from 30 s (1 face) to 1.8 min (13 faces) on 16 vCPUs (AMD EPYC), summing to 2.9 min.", "r²SCAN relaxation in a fixed cell, 8 runs (cell with vacuum): from 9 s (24 atoms, 15 k-points, 4 steps) to 51 s (80 atoms, 6 k-points, 5 steps) on 16 vCPUs (AMD EPYC), summing to 3.6 min.", "r²SCAN single point, 6 runs: from 7 s (4 atoms, 180 k-points) to 33 s (40 atoms, 4 k-points, cell with vacuum) on 4 vCPUs (AMD EPYC), summing to 1.7 min.", "r²SCAN single point, 9 runs (cell with vacuum): from 13 s (36 atoms, 18 k-points) to 48 s (80 atoms, 9 k-points) on 16 vCPUs (AMD EPYC), summing to 4.2 min.", "r²SCAN single point with band energies, 4 runs (cell with vacuum): from 31 s (36 atoms, 18 k-points, bands at 28 k-points) to 78 s (80 atoms, 9 k-points, bands at 17 k-points) on 16 vCPUs (AMD EPYC), summing to 3.8 min.", "r²SCAN single point with band energies (4 atoms, 108 k-points, bands at 1 k-point): 4 s on 4 vCPUs (AMD EPYC).", "HSE06 single point (4 atoms, 108 k-points): 6 s on 16 vCPUs (AMD EPYC).", "HSE06 single point, 4 runs (cell with vacuum): from 2.5 min (24 atoms, 8 k-points) to 56 min (56 atoms, 4 k-points) on 16 vCPUs (AMD EPYC), summing to 87 min.", "Together these used 27 vCPU-hours.", "These runs were for 4 cuts of its faces together."]}}